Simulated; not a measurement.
{"formula": "Y2RuPt3Si4", "space_group": "P-4m2", "property": "relaxed structure and formation energy", "method": {"name": "r²SCAN", "program": "dft", "known_error": "On alloys and other crystals with few anions or none in our tests, it missed measured formation enthalpies by 0.05 eV per atom and volumes by 1.5% on average. Its competing phases and elements may have used one too. Put on one zero, their energies agreed within 0.13 meV per atom in nine of ten, but about one magnetic run in fifty ended in another state."}, "notes": ["A learned potential took the relaxation's first steps, and DFT finished it. No distortion of lower symmetry was looked for, except any that an order of spins or orbitals brings, so the crystal may be unstable against one.", "The values with spin–orbit coupling rest on a further run, with no atom moved. All the others leave it out.", "The hull is built from a list of measured and predicted phases of these elements, in the same method. Most of those were relaxed by a learned potential and then loosely by DFT, which in a few left the potential's cell as it was.", "In our tests the cohesive energies of 22 transition metals missed by 0.4 eV per atom on average, and a compound carries its elements' errors in proportion.", "The states at the Fermi level are averaged over about 0.1 eV.", "A label such as Pt1 counts that element's sites, in the structure's order.", "The formation energy is relative to hcp Y (ferromagnetic in r²SCAN, unlike the real metal; the moments lower that metal by about 40 meV per Y atom), hcp Ru, fcc Pt and diamond Si.", "Our list of phases has no other structure of this formula, so none was compared."], "values": {"formation_energy_eV_per_atom": -1.158, "energy_above_hull_meV_per_atom": 0, "cohesive_energy_eV_per_atom": 6.18, "band_gap_eV": 0.0, "states_at_fermi_level_per_eV_per_atom": 0.28, "unenhanced_sommerfeld_coefficient_mJ_per_K2_per_mol_of_atoms": 0.67, "density_g_per_cm3": 9.61, "volume_Å3_per_atom": 16.87, "magnetic_order": "none", "formation_energy_with_spin_orbit_eV_per_atom": -1.154, "band_gap_with_spin_orbit_eV": 0.0, "states_at_fermi_level_with_spin_orbit_per_eV_per_atom": 0.29, "dimensions_of_bonding": 3, "is_polar": false, "nearest_neighbours_Å": {"Pt–Si": 2.41, "Ru–Si": 2.43, "Y–Pt": 3.14}, "neighbours": {"Y": "6 Pt (4 at 3.14 and 2 at 3.25 Å), 8 Si (4 at 3.16 and 4 at 3.20 Å) and 2 Ru at 3.25 Å [1 more Si at 3.80 Å]", "Ru": "4 Si at 2.43 Å, 4 Pt at 2.91 Å and 4 Y at 3.25 Å", "Pt1": "4 Si at 2.43 Å, 4 Ru at 2.91 Å and 4 Y at 3.25 Å", "Pt2": "5 Si (1 at 2.41 and 4 at 2.42 Å) and 4 Y at 3.14 Å", "Si1 and Si2": "4 Pt at 2.42 Å, 4 Si at 2.91 Å and 4 Y at 3.20 Å", "Si3": "3 Pt (1 at 2.41 and 2 at 2.43 Å), 2 Ru at 2.43 Å and 4 Y at 3.16 Å"}, "shortest_distances_of_other_pairs_Å": {"Pt–Pt": 3.87}, "lowest_mixture_of_other_formulas": [{"formula": "YPt2Si2", "space_group": "P4/nmm", "share_of_atoms": 0.5, "formation_energy_eV_per_atom": -1.167, "structure_is_from": "the Materials Project"}, {"formula": "YRuPtSi2", "space_group": "I-4m2", "share_of_atoms": 0.5, "formation_energy_eV_per_atom": -1.094, "structure_is_by_analogy": true}], "energy_above_that_mixture_meV_per_atom": -27}, "structure": {"cell": {"a": 4.12, "c": 9.936}, "sites": [["Y", "2g", 0, 0.5, 0.2531], ["Ru", "1a", 0, 0, 0], ["Pt", "1b", 0.5, 0.5, 0], ["Pt", "2g", 0, 0.5, 0.6282], ["Si", "1c", 0.5, 0.5, 0.5], ["Si", "1d", 0, 0, 0.5], ["Si", "2g", 0, 0.5, 0.8708]], "relaxed_in": "r²SCAN", "before_relaxation": {"source": "a calculated one from the Alexandria database", "space_group": "P-4m2", "cell": {"a": 4.141, "c": 9.984}, "sites": [["Y", "2g", 0, 0.5, 0.2528], ["Ru", "1a", 0, 0, 0], ["Pt", "1b", 0.5, 0.5, 0], ["Pt", "2g", 0, 0.5, 0.6282], ["Si", "1c", 0.5, 0.5, 0.5], ["Si", "1d", 0, 0, 0.5], ["Si", "2g", 0, 0.5, 0.8702]]}}, "notes_on_the_results": {"notes": ["The relaxed crystal is itself among the listed phases, one from Alexandria.", "No lower state came from starting with parallel spins."]}, "run_times": {"relaxation_and_ground_state": ["The learned potential PET-MAD, first guess at the structure, which DFT may not use (10 atoms): 9 s on 4 vCPUs (Intel Xeon).", "r²SCAN single point, 5 runs (10 atoms): from 12 s (196 k-points, light settings) to 25 s (576 k-points) on 4 vCPUs (AMD EPYC), summing to 94 s.", "r²SCAN relaxation (10 atoms, 256 k-points, 5 steps): 11 s on 16 vCPUs (AMD EPYC).", "r²SCAN single point with band energies (10 atoms, 256 k-points, bands at 144 k-points): 18 s on 16 vCPUs (AMD EPYC).", "r²SCAN single point with density of states (10 atoms, 147 k-points, 1,176-point k-mesh for the density of states): 18 s on 4 vCPUs (AMD EPYC).", "r²SCAN+SOC single point with density of states (10 atoms, 147 k-points, 1,176-point k-mesh for the density of states): 34 s on 16 vCPUs (AMD EPYC).", "Together these used 25 vCPU-minutes."]}}